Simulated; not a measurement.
{"formula": "CdC2H3PO3·H2O", "space_group": "Pmn2_1", "property": "refractive index and optical absorption", "method": {"name": "r²SCAN+rVV10 by independent particles, moved to HSE06's gap, without excitons, local fields, phonons or spin–orbit coupling", "program": "dft", "known_error": "In our tests on 54 crystals with direct gaps over 1.2 eV, it missed the refractive index measured below the gap by 3% on average, while Abbe numbers were about a quarter too high, and absorption near the edge was often only half the measured."}, "notes": ["Local fields would lower the index and the absorption most for light polarised perpendicular to its layers. In our tests on four layered semiconductors, that index less the one within the layers was 0.2 to 0.6 too high, so a large birefringence may be half the real one, and a small one many times too small or of the wrong sign.", "Coordinates of k are in the reciprocal axes of the conventional cell.", "The remaining notes are on the crystal's structure and ground state.", "The gap in r²SCAN+rVV10 is typically 20 to 30% too narrow, by our tests."], "caution": "The crystal's structure or ground state is in some doubt; see the notes after the results.", "structure": {"cell": {"a": 5.8, "b": 8.842, "c": 5.05}, "sites": [["Cd", "2a", 0, 0.039, 0], ["H", "2a", 0, 0.407, 0.2966], ["H", "2a", 0, 0.5965, 0.1406], ["H", "2a", 0, 0.5283, 0.7352], ["H", "4b", 0.1333, 0.2013, 0.5482], ["C", "2a", 0, 0.5289, 0.3195], ["C", "2a", 0, 0.5958, 0.5556], ["P", "2a", 0, 0.7972, 0.5768], ["O", "2a", 0, 0.2094, 0.6662], ["O", "2a", 0, 0.8567, 0.2966], ["O", "4b", 0.2129, 0.8517, 0.7371]], "relaxed_in": "r²SCAN+rVV10", "starting_structure": "a measured one from the Crystallography Open Database"}, "values": {"refractive_index_at_long_wavelengths": 1.69, "electronic_permittivity": 2.84, "refractive_index_at_589_nm": 1.71, "refractive_index_at_589_nm_by_polarisation": {"along a": 1.64, "along b": 1.71, "along c": 1.78}, "birefringence_at_long_wavelengths": 0.125, "birefringence_at_589_nm": 0.137, "abbe_number": 43, "onset_of_direct_absorption_at_1_per_μm_eV": 5.5, "onset_above_band_gap_eV": 0.03, "onset_of_direct_absorption_at_10_per_μm_eV": 5.58, "direct_absorption_at_589_nm_per_μm": 0, "efficiency_of_an_ideal_solar_cell_0.5_μm_thick_by_direct_absorption_percent": 0.0}, "ground_state": {"method": "r²SCAN+rVV10", "program": "dft", "energy_above_hull_meV_per_atom": 140, "magnetic_order": "none"}, "notes_on_the_results": {"notes": ["Every transition is moved up by 0.94 eV, which makes the least direct gap 5.49 eV, as in HSE06. The band gap in HSE06 is 5.47 eV, and without phonons nothing is absorbed between the two.", "The transition across r²SCAN+rVV10's least direct gap, at a point near k = (0, 0.25, 0), is forbidden or nearly so: its Kane energy 2|p|²/m is under 0.01 eV. The first transition at that point whose mean Kane energy is 1 eV or more lies 0.04 eV higher. But absorption is strong just above that gap, so the transition across the least direct gap doesn't describe the edge.", "Some polarisation reaches 1 per μm at 5.49 eV, and at 6.07 eV all of them do, a spread of 0.58 eV. By axis, it is first reached at 5.84 eV along a, 6.07 eV along b and 5.49 eV along c.", "Up to 12 eV, the mean ε₂, smoothed, has peaks of 2.9 at 6.4 eV and 1.6 at 7.4 eV.", "The onsets share the error of HSE06's gap. In our tests on crystals other than halides to which it gave 4 to 6 eV, HSE06 missed 14 measured band gaps by 0.4 eV on average, nearly always too narrow, and 28 edges of absorption by as much, either way.", "The remaining notes are on the crystal's structure and ground state.", "The crystal's relaxation moved far from the starting structure.", "Its volume ends 10% smaller and its cell's b ends 10% shorter than in the measured structure from which it began. The calculation leaves out thermal and zero-point expansion."]}, "run_times": {"this_property": ["HSE06 single point with band energies (26 atoms, 24 k-points, bands at 5 k-points): 24 s on 16 vCPUs (AMD EPYC).", "r²SCAN+rVV10 single point with independent-particle optics, 2 runs (26 atoms, 72 k-points): 37 s (1 k-point for the optics, 43 empty bands) and 6.3 min (64 empty bands) on 4 vCPUs (AMD EPYC).", "Together these used 34 vCPU-minutes."]}}